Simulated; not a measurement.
{"formula": "Dy", "space_group": "P6_3/mmc", "property": "relaxed structure and ground state", "method": {"name": "revPBE", "program": "our DFT code", "in_general": "The crystal is relaxed with density functional theory in our DFT code, a plane-wave PAW code, using revPBE, a GGA functional, with spin. DFT starts from a learned potential's guess (PET-MAD or PET-OMat) where that lies near the starting structure, and from the starting structure too where the guess goes far. A few collinear magnetic orders are tried wherever a moment survives, and the relaxation keeps the starting symmetry unless such an order lowers it. All this is at 0 K, for perfectly ordered crystals, without zero-point energy, spin–orbit coupling, a Hubbard U or long-range dispersion forces.", "caveats": ["Holding 4f in the core can leave false steps in formation energy against La and Lu, which keep it in the valence. We haven't measured them in revPBE. A frozen 4f shell overstates the lanthanides' contraction. In our r²SCAN tests against measured cells, insulators' volumes were typically 2% too large with Pr or Nd and 1 to 2% too small with Dy to Tm, against 0.5% too large with Y, La or Lu.", "Our PAW files hold the 4f electrons of Dy in the core, as those of a trivalent ion, so its 4f moments and levels are left out unless a method treats that shell by name."]}, "notes": ["Dy is calculated as trivalent, with its 4f electrons held in the core, so their moment and levels are left out. Its PAW file is pslibrary's, regenerated by Quantum ESPRESSO 7.5's atomic code with an added f projector that was set by agreement with VASP.", "Holding 4f in the core can leave false steps in formation energy against La and Lu, which keep it in the valence. We haven't measured them in revPBE. A frozen 4f shell overstates the lanthanides' contraction. In our r²SCAN tests against measured cells, insulators' volumes were typically 2% too large with Pr or Nd and 1 to 2% too small with Dy to Tm, against 0.5% too large with Y, La or Lu."], "values": {"volume_Å3_per_atom": 33.0, "density_g_per_cm3": 8.18, "formation_energy_eV_per_atom": 0.0, "band_gap_eV": 0.0, "magnetic_order_without_4f_moments": "none"}, "structure": {"cell": {"a": 3.661, "c": 5.685}, "sites": [["Dy", "2c", "1/3", "2/3", 0.25]], "relaxed_in": "revPBE", "starting_structure": "a measured one from the Crystallography Open Database", "before_relaxation": {"space_group": "P6_3/mmc", "cell": {"a": 3.59, "c": 5.647}, "sites": [["Dy", "2c", "1/3", "2/3", 0.25]]}}, "measured": ["Measured at an unlisted temperature: a = 3.590 Å and c = 5.647 Å (Spedding et al., Acta Crystallographica, 1956; COD 9010993). The relaxed volume is 4.7% larger."], "notes_on_the_results": {"notes": ["Relaxed Dy: space group P6_3/mmc, 2 atoms in the primitive cell, 33.00 Å³ per atom, 8.18 g/cm³", "Neighbours: Dy has 12 Dy (6 at 3.54 and 6 at 3.66 Å) [anticuboctahedron].", "Formation energy: 0.000 eV per atom, from hcp Dy (space group P6_3/mmc).", "Magnetism: no moments. No lower state came from starting with parallel or opposed spins. Dy's 4f moment is left out, since its 4f electrons are held in the core.", "Band gap (revPBE): none, so it is a metal. The density of states at the Fermi level, averaged over about 0.1 eV, is 1.83 per eV per atom."]}, "run_times": {"this_calculation": ["Our DFT code, revPBE single point, 6 runs: from 1 s (2 atoms, 1,152 k-points, light settings) to 13 s (4 atoms, 576 k-points, spin-polarised, light settings) on 4 vCPUs (AMD EPYC), summing to 46 s.", "Our DFT code, revPBE relaxation, 2 runs (2 atoms): 7 s (1,764 k-points, 7 steps) and 9 s (3,888 k-points, 3 steps) on 4 vCPUs (AMD EPYC).", "Our DFT code, revPBE single point with band energies (2 atoms, 847 k-points, bands at 259 k-points): 4 s on 4 vCPUs (Intel Xeon).", "Together these used 4.4 vCPU-minutes."]}}